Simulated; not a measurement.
{"formula": "Sc5Bi3", "space_group": "Pnma", "property": "electric field gradients and quadrupole couplings", "method": {"name": "r²SCAN", "program": "dft", "known_error": "In our tests on 74 crystals, none a known magnet or with a U, 83 quadrupole couplings lay typically 10% from the measured ones, but small ones can be far off, and in four salts with nearly degenerate d orbitals Fe's Mössbauer splittings were mostly 1.6 to 3 times too large."}, "notes": ["The gradients are for atoms at rest. Vzz is the tensor's principal value of largest size. A coupling is the size of eQVzz/h, for the isotope's tabulated quadrupole moment Q (Stone, IAEA, INDC(NDS)-0833, 2021, and for Bi arXiv:2503.19488). A site's number counts its element's sites in the structure's order. The gradients are calculated with harder PAW data than usual, which can change the gradients at elements other than Bi by about a tenth.", "Spin–orbit coupling is left out, which can move the gradients at and beside Bi. In our tests it moved some heavy elements' by next to nothing, and Bi's in Bi₂Se₃ by over half.", "The gradients are those of the magnetic state, whose order, uneven filling of the orbitals or slight distortion can give a site a gradient or an asymmetry that the structure's symmetry forbids. Where it makes a site's atoms differ, the largest is given. An NQR line leaves out the hyperfine field of that order, which would split it."], "caution": "Some of these results are doubtful; see the notes after them.", "structure": {"cell": {"a": 11.322, "b": 8.936, "c": 7.814}, "sites": [["Sc", "4c", 0.006, 0.25, 0.0207], ["Sc", "4c", 0.231, 0.25, 0.324], ["Sc", "4c", 0.2878, 0.25, 0.8393], ["Sc", "8d", 0.065, 0.0645, 0.6932], ["Bi", "4c", 0.4746, 0.25, 0.0982], ["Bi", "8d", 0.1755, 0.5091, 0.064]], "relaxed_in": "r²SCAN", "starting_structure": "a calculated one from the Materials Project"}, "values": {"sites": {"Sc1": {"Vzz_1e21_V_per_m2": -2.56, "asymmetry": 0.77, "isotope": "45Sc", "quadrupole_coupling_size_MHz": 13.6, "highest_NQR_line_MHz": 2.74}, "Sc2": {"Vzz_1e21_V_per_m2": -1.85, "asymmetry": 0.66, "isotope": "45Sc", "quadrupole_coupling_size_MHz": 9.83, "highest_NQR_line_MHz": 2.01}, "Sc3": {"Vzz_1e21_V_per_m2": -4.32, "asymmetry": 0.38, "isotope": "45Sc", "quadrupole_coupling_size_MHz": 23.0, "highest_NQR_line_MHz": 4.85}, "Sc4": {"Vzz_1e21_V_per_m2": -3.43, "asymmetry": 0.51, "isotope": "45Sc", "quadrupole_coupling_size_MHz": 18.2, "highest_NQR_line_MHz": 3.8}, "Bi1": {"Vzz_1e21_V_per_m2": 12.1, "asymmetry": 0.46, "Vzz_axis": "towards a neighbouring Sc", "isotope": "209Bi", "quadrupole_coupling_size_MHz": 123, "highest_NQR_line_MHz": 20.2}, "Bi2": {"Vzz_1e21_V_per_m2": 10.7, "asymmetry": 0.96, "Vzz_axis": "at 89° to its shortest bond (to Sc)", "isotope": "209Bi", "quadrupole_coupling_size_MHz": 109, "highest_NQR_line_MHz": 16.7}}}, "ground_state": {"method": "r²SCAN", "program": "dft", "energy_above_hull_meV_per_atom": 0, "magnetic_order": "ferromagnetic", "kind_of_order_is_decided_in_this_method": false}, "notes_on_the_results": {"notes": ["By Löwdin's projections, Bi1's p orbital along the axis of Vzz holds 1.35 electrons, and the two across it 1.38 each on average; Bi2's p orbital along the axis of Vzz holds 1.34 electrons, and the two across it 1.35 each on average. These counts move charge from anions to cations, so they compare only between sites with like neighbours, and to about 0.03 electron. In our tests an imbalance of under 0.2 electron followed the gradient poorly.", "At Sc1, Sc2, Sc3 and Sc4, a coarser mesh of k-points may change the gradient by up to a quarter, or by 0.04 × 10²¹ V/m² where it is small.", "Where the asymmetry is near 1, Vzz's sign and axis say little.", "The remaining notes are on the crystal's structure and ground state.", "The magnetic order is undecided, since the lowest states are too close to rank with confidence. DFT often gives a metal weak moments that the real one lacks, so this one's may not be real."]}, "run_times": {"this_property": ["r²SCAN single point with electric field gradients, 2 runs (32 atoms, spin-polarised, 800 eV cutoff): 6.8 min (72 k-points) and 14 min (144 k-points) on 16 vCPUs (AMD EPYC).", "r²SCAN single point (32 atoms, 120 k-points, spin-polarised): 3.9 min on 16 vCPUs (AMD EPYC).", "Together these used 6.6 vCPU-hours."]}}